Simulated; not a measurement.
{"formula": "Ag2MgGeO4", "space_group": "I-4", "property": "point defect", "of": {"defect": "Li on Mg's site"}, "method": {"name": "r²SCAN supercell at one k-point, searched from several starting structures in PBEsol, corrected for its size, and set against HSE06's band edges", "program": "VASP 6.6.1, with our DFT code for the band edges and the permittivity, and pydefect 0.10.1 for the correction", "known_error": "Twenty-four acceptors' levels were 0.26 eV from measured ones on average, and mostly too deep, and localised holes were up to 0.8 eV too deep; formation energies were 0.5 eV off for Schottky and Frenkel pairs, nearly all in halides, and a like calculation of neutral oxygen vacancies was 0.8 eV off."}, "notes": ["Charges from +1 to −1 were calculated, in a supercell of 64 atoms whose images lie 10.1 Å apart. There, at one mean-value k-point, away from Γ, VASP relaxed ten defect structures with PBEsol, and then, with r²SCAN, the best at each charge that the defect held. A relaxation stops, often at its first step in the second functional, once it is predicted to gain under 4 meV more in the first or 8 meV in the second, and that gain is counted. One that runs out of steps may have up to 50 meV left. The size correction (after Kumagai and Oba) uses a static permittivity of 8.4 to 12.4 by axis.", "Only the nearest neighbours are listed, so longer bonds may be left out.", "The remaining notes are on the crystal's structure and ground state.", "r²SCAN puts Cu's and Ag's filled d levels too high, so such a compound's gap is typically 0.8 to 1.5 eV too narrow, and can close."], "caution": "Some of these results are doubtful; see the notes after them.", "structure": {"cell": {"a": 5.054, "c": 8.599}, "sites": [["Ag", "2a", 0, 0, 0], ["Ag", "2c", 0, 0.5, 0.25], ["Mg", "2b", 0, 0, 0.5], ["Ge", "2d", 0, 0.5, 0.75], ["O", "8g", 0.1624, 0.2665, 0.6324]], "relaxed_in": "r²SCAN", "starting_structure": "a calculated one from the Alexandria database"}, "values": {"host_band_gap_eV": 1.98, "stable_charges": [0, -1], "further_charges_may_be_stable": true, "transition_levels": [{"charges": "0/-1", "above_valence_band_eV": 1.01, "below_conduction_band_eV": 0.97, "kind": "hole localised at the defect"}], "formation_energy_with_fermi_level_at_valence_band_top_eV": {"0": 0.66, "-1": 1.67}, "formation_energy_with_fermi_level_in_mid_gap_eV": 0.66, "growth_for_these_energies": {"chemical_potentials_from_elements_at_0_K_eV": {"Li": -3.45, "Mg": -5.88}, "in_equilibrium_with": ["the phases into which the crystal would decompose, in its place", "solid Ag₄GeO₄ (structure by analogy)", "solid Mg₂GeO₄ from the Materials Project", "solid Ag₅GeO₄ from the Materials Project", "solid Li₂GeO₃ from the Materials Project", "solid MgGeO₃ from the Materials Project"]}, "unpaired_electrons": {"0": 1, "-1": 0}, "capture_of_a_carrier": {"charge_before": 0, "captures": "electron", "zero_phonon_line_eV": 0.97, "relaxation_energy_eV": 0.66, "mean_phonon_energy_meV": 57, "huang_rhys_factor": null, "classical_barrier_to_nonradiative_capture_eV": 0.03, "emission_peak_if_radiative_eV": null, "emission_width_at_300_K_eV": null}}, "ground_state": {"method": "r²SCAN", "program": "our DFT code", "energy_above_hull_meV_per_atom": 42, "magnetic_order": "none"}, "notes_on_the_results": {"notes": ["Aligned by the mean electrostatic potential, HSE06's valence-band top lies 0.87 eV below r²SCAN's, and its conduction-band bottom 0.34 eV above r²SCAN's, whose gap is 0.78 eV with the supercell's settings. Unless it is said below, a deep level stays put while those edges move, so its depth changes by that edge's shift.", "At the level (0/−1) the hole is localised on a single Ag (one with 4 O neighbours). Its energy is taken from the orbital that it empties, in the distorted cell with that orbital filled, since r²SCAN would spread it out, and moves with the valence-band top from r²SCAN to HSE06. It isn't known whether the defect can turn positive, since no starting structure put a second hole into the first one's distortion.", "At a charge of −1, it has 4 O at 1.91 Å, where Mg had 4 O at 1.95 Å. At a charge of 0 the defect has the localised hole. 57% of its orbital is on one Ag, with 18% in all on two O and 8% on another Ag nearby. The first Ag's 4 bonds to O, of 2.28 to 2.51 Å, shorten by between 0.08 and 0.21 Å.", "By these energies the crystal can't form from O₂ at 1000 K and 1 bar (−1.10 eV for O), so, of the growths that its competing phases allow, the one that needs the least of that gas is taken, whether or not it is the best. These energies put the crystal 42 meV per atom above its competing phases of other formulas, so it is taken as level with them, which narrows the chemical potentials' range or fixes them.", "At a charge of 0 the defect can capture an electron from the conduction-band bottom, which frees 0.97 eV. The atoms then move, by 4.7 amu^½ Å in mass-weighted distance, and give 0.66 eV to phonons, so the emission peaks at 0.30 eV. Of that relaxation, 0.27 eV is the correction for the cell's size, mostly for the ions' polarisation beyond it. The motion and its forces are only those within the cell. By the forces that set off that motion, the phonons' mean energy is 57 meV, and so the Huang–Rhys factor is 12. That makes the band 0.46 eV wide at half its height in the cold, and 0.51 eV at 300 K. The two states' parabolas cross 0.03 eV up, which is the classical barrier to capture without light. Any error in HSE06's gap passes into these energies. Stiff modes rule the phonons' mean energy, and far softer ones the atoms' motion, so that Huang–Rhys factor can't be trusted. By these energies so much of what the capture frees goes to phonons that it would hardly give light, so its peak and width are only for information. In our tests in GaN, this method's emission peaks were 0.15 to 0.9 eV too low.", "By this method a hole also traps itself in the perfect crystal, by 0.56 eV, so no more than the rest of its depth binds it to the defect.", "With the Fermi level less than 0.31 eV below the conduction-band bottom its energy is below zero, so it would form until it had pushed the Fermi level back."]}, "run_times": {"this_property": ["Our DFT code, r²SCAN single point (8 atoms, 75 k-points): 3 s on 4 vCPUs (AMD EPYC 9R05).", "Our DFT code, HSE06 single point with band energies (8 atoms, 128 k-points, bands at 1 k-point): 35 s on 16 vCPUs (Intel Xeon).", "Our DFT code, r²SCAN single point with band energies (8 atoms, 6×6×6 k-mesh, bands at 4 k-points): 6 s on 4 vCPUs (Intel Xeon 6975P-C).", "Our DFT code, r²SCAN DFPT Γ-point phonons, permittivity and Born charges with their ground state (8 atoms, 6×6×6 k-mesh, further k-points of its own for the field's response): 1.9 min on 4 vCPUs (AMD EPYC 9R45).", "pydefect, finite-size charge corrections, 15 runs: 2 to 4 s each on 4 vCPUs, summing to 38 s.", "Its runs, timed or not, include those on the perfect crystal, and any on an element, but not those behind its hull of competing phases."]}}